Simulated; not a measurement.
{"step": "Co(acac)2* + H* → Co(acac)* + Hacac*", "abbreviations": {"Hacac": "acetylacetone (enol), C5H8O2", "acac": "acetylacetonate, C5H7O2"}, "face": "CoSi₂(110)", "about": "Part of a network of reactions for the thermal atomic layer deposition of CoSi2 on itself. The slab was cut from the crystal at rev-vdW-DF2's lattice (a = 5.349 Å), and is 7.6 Å thick, with its lowest 60% of atoms held and Co and Si outermost. In rev-vdW-DF2 its surface energy is 16% above that of the lowest face that was tried, (111), at chemical potentials midway between those of the film's equilibria with its two neighbouring solids. In rev-vdW-DF2's tests of this slab with Cl, CO and an adatom, a finer k-mesh than the energies' moved an energy of adsorption by up to 0.03 eV (1.8%), a wider cell (where the site was the same) by 0.02 eV (1.3%), and more held layers by 0.03 eV (1.8%), where the percentages are of those energies' mean size.", "method": "Plane-wave PAW DFT in our DFT code. rev-vdW-DF2 made the structures and vibrations, from starts that learned potentials proposed, and r²SCAN+rVV10, optB88-vdW and RPBE are single points on those structures. optB88-vdW is close kin to rev-vdW-DF2, so their agreement shows little, and RPBE has no dispersion, so it binds large fragments too weakly. A star marks what is adsorbed. Each fragment is alone in its cell on a clean face, where a film that grows is crowded and rough. Energies are electronic, with no zero-point energy unless they say so. The slab is Co40Si80, with its lowest 72 atoms held, in a cell of 1.62 nm² by 27.5 Å, with a dipole correction. Its k-mesh is 2×2 shifted for structures and 2×2 shifted for energies, which are extrapolated from a Gaussian smearing of 0.2 eV. Each energy had a search for lower electronic states. rev-vdW-DF2's also tested for a magnet, and the other methods have spin only where it found one. Wavenumbers are with the slab held still, so by the reduced mass the stretch of a bond to one of its atoms is too low, by up to about half where that atom is much the lighter. Reactants and products are each at their lowest found, and apart, from runs that aren't among those timed here. For a metal complex that any cycle doses, a whole silane, H2, O2, O3 and N2O, that is only among the forms in which it lands from the gas. Atoms count as bonded within 1.22 times the sum of their covalent radii plus 0.1 Å, and hollows of different stacking aren't told apart.", "search": "The learned potential PET-MAD began 64 scans, and refined the lowest. Another learned potential climbed from 32 copies of the lowest tops. DFT tried 3 of the lowest paths, and a lower one may exist. Moves between sites and conformers are taken to be faster than the step. One calculator jumped between all these structures, which is the likely cause of any warning on its trajectory's energy.", "known_errors": ["Against 15 barriers of small molecules on Ru, Rh, Ir and NiAl, derived from measurements (three are those of functionals that match molecular beams, one of them RPBE), the mean absolute error was 0.41 eV (46% of the mean size) in rev-vdW-DF2, 0.50 (55%) in r²SCAN+rVV10, 0.35 (39%) in optB88-vdW and 0.16 (18%) in RPBE. On average rev-vdW-DF2 put the 7 from the gas 0.56 eV (77%) too low, the 5 splittings on the surface 0.29 eV (31%) too low and the 3 recombinations 0.28 eV (22%) too high. In rev-vdW-DF2, 29 differences between them of over 0.2 eV (0.87 on average) were 58% off, and 86% had the right sign. So rev-vdW-DF2 missed our pass mark (0.2 eV and 25%, with differences under 50% off and 85% right in sign). RPBE met it. Trends between faces are barely tested. No measured case had a halogen, a precursor or a large ligand, or was on Mo or a silicide.", "In all 26 whole reactions that were checked against tabulated enthalpies (of metal halides, carbonyls and RuO₄), all four methods put the way from the gaseous precursor to the film too far uphill, by a mean 1.6 to 1.9 eV a molecule (47% to 57% of the mean size). Their spread doesn't show this error, and how it's shared among the steps is unknown.", "A random 162 steps were searched again on PET-MAD alone, about three times as hard and from another seed. In rev-vdW-DF2 its top was over 0.1 eV lower (about 14% of a typical barrier) in 24, and that much higher in 11. Only 10 of the lower ones were converged saddles that lead to the products, and those were at most 0.5 eV lower.", "As a test of the program alone, VASP made r²SCAN+rVV10 single points on the same structures for 1099 steps of smaller fragments without spin. Its barriers differed from our DFT code's by a mean 0.004 eV (0.6% of their mean size), and by at most 0.03."], "outcome": "On the lowest proposed path DFT couldn't converge this step's saddle, so the barrier is only an estimate, which may be too high or too low. The top is no stationary point: DFT relaxed it with its reacting coordinates held where PET-MAD's path was highest, and with springs on any other bond within the adsorbate that was about to part. Its distances from the slab were held too, as a first relaxation slid away from that point or was otherwise unsound. ", "reaction_energy_eV": {"rev-vdW-DF2": -1.21, "r²SCAN+rVV10": -0.93, "optB88-vdW": -0.95, "RPBE": -1.01, "range": "0.28 eV, 27% of their mean size (0.28 eV without RPBE)", "signs": "agree"}, "in_rev-vdW-DF2": {"apart": {"Co(acac)2*": "Co to 1 Co and 1 Si; C to 1 Co (×2); O to 1 Si (×2); C to 1 Si", "H*": "H to 1 Co and 1 Si", "Co(acac)*": "Co to 4 Co and 6 Si; O to 1 Co; C to 1 Si; O to 1 Si", "Hacac*": "C to 1 Si (×2); O to 1 Si (×2); C to 1 Co"}, "at_the_top": {"bonds_to_the_slab_Å": {"Co1–Si(s)": [2.23], "Co1–Co(s)": [2.62], "C6–Co(s)": [2.1], "C6–Si(s)": [2.38], "O7–Si(s)": [1.75], "C8–Co(s)": [2.14], "C8–Si(s)": [2.43], "C10–Si(s)": [1.92], "O15–Si(s)": [1.69]}, "own_bonds_Å": {"C2–C6": 1.51, "Co1–O7": 2.19, "C6–O7": 1.44, "C6–C8": 1.41, "C8–C10": 1.51, "C10–C11": 1.52, "C10–O15": 1.42, "C16–C20": 1.49, "Co1–O21": 1.84, "C20–O21": 1.31, "C20–C22": 1.39, "C22–C24": 1.42, "C24–C25": 1.5, "Co1–O29": 1.9, "C24–O29": 1.28, "Co1–H30": 1.45}, "bader_charge_e": -2.22, "bader_charges_e": {"Co1": 0.69, "C2": 0.04, "C6": 0.3, "O7": -1.26, "C8": -0.14, "C10": -0.06, "C11": 0.03, "O15": -1.3, "C16": 0.01, "C20": 0.64, "O21": -1.09, "C22": -0.04, "C24": 0.76, "C25": 0.01, "O29": -1.08}, "work_function_eV": {"clean": 5.1, "with_it": 4.19}, "d_band_centre_of_the_bonded_atoms_when_clean_eV": -1.15, "moment_of_the_cell_μB": 0.55, "largest_move_of_a_slab_atom_Å": 0.29, "wavenumbers_cm-1": "172i 41i 58 73 85 105 109 111 132 133 151 160 176 196 198 209 220 244 251 259 261 291 295 338 348 371 411 432 448 454 493 510 552 600 610 618 673 682 753 780 803 813 885 917 928 933 993 1002 1004 1008 1011 1018 1030 1050 1105 1146 1176 1254 1278 1339 1342 1347 1351 1356 1399 1409 1410 1416 1424 1424 1427 1429 1449 1468 1527 1994 2903 2911 2917 2919 2978 2981 2991 3004 3007 3021 3028 3043 3052 3103"}}, "notes": ["Whatever has over nine atoms other than H is in a wider cell than the rest. Each energy is taken against its own cell's clean slab."], "run_times": ["a search for a fragment's poses with the learned potential PET-MAD (149 atoms): 5,093 s on 16 vCPUs (Intel Xeon).", "a search for a step's saddles with the learned potential PET-MAD (150 atoms): 6,824 s on 16 vCPUs (Intel Xeon).", "rev-vdW-DF2 search for a saddle and its ends in our DFT code, with the learned potential PET-MAD choosing the steps (150 atoms): 28,454 s on 16 vCPUs (AMD EPYC).", "rev-vdW-DF2 relaxation of a slab in our DFT code (120 atoms): 55 s on 16 vCPUs (AMD EPYC).", "rev-vdW-DF2 single point on a slab in our DFT code, with a search for lower electronic states, 3 runs (120 to 150 atoms): 70 to 924 s each on 16 vCPUs (AMD EPYC, Intel Xeon).", "r²SCAN+rVV10 single point on a slab in our DFT code, with a search for lower electronic states, 2 runs (120 to 150 atoms): 239 to 2,850 s each on 16 vCPUs (AMD EPYC, Intel Xeon).", "optB88-vdW single point on a slab in our DFT code, with a search for lower electronic states, 2 runs (120 to 150 atoms): 33 to 843 s each on 16 vCPUs (AMD EPYC, Intel Xeon).", "RPBE single point on a slab in our DFT code, with a search for lower electronic states, 2 runs (120 to 150 atoms): 49 to 266 s each on 16 vCPUs (AMD EPYC).", "searches for saddles and their ends with a learned potential, and not DFT (150 atoms): 22 s on one shared H100.", "rev-vdW-DF2 relaxation of a held top in our DFT code, with the learned potential PET-MAD choosing the steps (150 atoms): 716 s on 16 vCPUs (Intel Xeon).", "rev-vdW-DF2 force constants of an adsorbate by finite differences in our DFT code, 5 runs (150 atoms): 1,739 to 4,482 s each on 16 vCPUs (AMD EPYC, Intel Xeon)."]}